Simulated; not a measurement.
{"formula": "Ti2CoIr2AuAl2", "space_group": "P-4m2", "property": "Mössbauer parameters", "of": {"nucleus": "197Au"}, "method": {"name": "r²SCAN", "program": "dft", "known_error": "Those of linear gold(I) were 11 to 38% too small, and those of square-planar gold(III) up to 1.9 mm/s off, most of all where the measured one is near zero. These runs use the DFT code's usual PAW data, as the ground state did."}, "notes": ["The hyperfine field rests on the calculated magnetic order, leaves out its orbital and dipolar parts, which can be as large, and isn't given as a value. It has hardly been tested at this nucleus, and may be several times off.", "Spin–orbit coupling is left out, which can move the gradients at and beside Ir and Au. In our tests it moved some heavy elements' by next to nothing, and Bi's in Bi₂Se₃ by over half.", "The gradients are those of the magnetic state, whose order, uneven filling of the orbitals or slight distortion can give a site a gradient or an asymmetry that the structure's symmetry forbids.", "The line was fitted to shifts from −1.47 to +2.45 mm/s, so one outside that range may be further off.", "The remaining notes are on the crystal's structure and ground state.", "r²SCAN puts the magnetic metals Cr, Fe and Co too low in energy beside many of their compounds, so one that has been made can seem unstable, most of all where that element is among its competing phases.", "r²SCAN can give a metal moments that are too large, or that the real one lacks, and can choose the wrong order."], "caution": "The crystal's structure or ground state is in some doubt; see the notes after the results.", "structure": {"cell": {"a": 4.281, "c": 6.304}, "sites": [["Ti", "2g", 0, 0.5, 0.2354], ["Co", "1a", 0, 0, 0], ["Ir", "1b", 0.5, 0.5, 0], ["Ir", "1d", 0, 0, 0.5], ["Au", "1c", 0.5, 0.5, 0.5], ["Al", "2g", 0, 0.5, 0.7607]], "relaxed_in": "r²SCAN", "starting_structure": "a calculated one from the Open Quantum Materials Database"}, "values": {"sites": {"Au": {"isomer_shift_mm_per_s": null, "quadrupole_splitting_mm_per_s": 0.51, "Vzz_1e21_V_per_m2": 4.77, "asymmetry": 0, "Vzz_axis": "along c", "contact_hyperfine_field_T": null}}}, "ground_state": {"method": "r²SCAN", "program": "dft", "energy_above_hull_meV_per_atom": 89, "magnetic_order": "ferromagnetic", "kind_of_order_is_decided_in_this_method": false}, "notes_on_the_results": {"notes": ["The parameters are for atoms at rest. Velocities are for the γ ray of 77.3 keV. The splitting has the sign of eQVzz, for the ground level's tabulated quadrupole moment Q of +547 mb (Stone, IAEA, INDC(NDS)-0833, 2021).", "At Au the isomer shift comes out as +2.84 mm/s.", "At Au the calculation gives a contact hyperfine field of +12.4 T, counted as positive along the crystal's net spin moment.", "By Löwdin's projections in the DFT code, Au's d orbitals hold 9.56 electrons, and dxy + dx²−y² − (dxz + dyz)/2 − dz² is −0.01, with z along the axis of Vzz. These counts move charge from anions to cations, so they compare only between sites with like neighbours, and to about 0.03 electron. A positive imbalance makes Vzz more positive, but uneven p orbitals, which aren't counted, often outweigh it.", "The isomer shift is against a source in Pt, from the density at the nucleus by a straight line that is fitted to the measured shifts of 12 sites. It misses those by nearly a fifth of their range, so the shift isn't given as a value.", "The remaining notes are on the crystal's structure and ground state.", "The magnetic order is undecided, since the lowest states are too close to rank with confidence."]}, "run_times": {"this_property": ["r²SCAN single point with electric field gradients (8 atoms, 3,528 k-points, spin-polarised): 2.4 min on 16 vCPUs (Intel Xeon).", "r²SCAN single point with electric field gradients on a coarser k-mesh as a check (8 atoms, 1,620 k-points, spin-polarised): 4.9 min on 4 vCPUs (Intel Xeon).", "r²SCAN single point (8 atoms, 720 k-points, spin-polarised): 2.7 min on 4 vCPUs (Intel Xeon).", "Together these used 69 vCPU-minutes."]}}